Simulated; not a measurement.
{"formula": "MoCr4Ir", "space_group": "F-43m", "property": "magnetic moments under pressure", "method": {"name": "r²SCAN, from cells of slightly less and more volume with the shape and atoms relaxed, at 0 K", "program": "dft", "known_error": "In our tests of r²SCAN on three strongly magnetic metals, the net moment's fall with pressure was within 12% of the measured one in two of them, but three times too small in YFe₂, and in 29 crystals whose d ln m/d ln V was 1 or more, another meta-GGA found no magnetic order in half, and typically differed by a factor of two in the rest."}, "notes": ["The values leave out spin–orbit coupling.", "The remaining notes are on the crystal's structure and ground state.", "r²SCAN puts the magnetic metals Cr, Fe and Co too low in energy beside many of their compounds, so one that has been made can seem unstable, most of all where that element is among its competing phases."], "caution": "The crystal's structure or ground state is in some doubt; see the notes after the results.", "structure": {"cell": {"a": 6.696}, "sites": [["Mo", "4a", 0, 0, 0], ["Cr", "16e", 0.6265, 0.6265, 0.6265], ["Ir", "4c", 0.25, 0.25, 0.25]], "relaxed_in": "r²SCAN", "starting_structure": "a calculated one from the Alexandria database"}, "values": {"log_moment_slope_with_log_volume": 30.6, "hydrostatic_bulk_modulus_GPa": 245}, "ground_state": {"method": "r²SCAN", "program": "dft", "energy_above_hull_meV_per_atom": 268, "magnetic_order": "antiferromagnetic", "kind_of_order_is_decided_in_this_method": false}, "notes_on_the_results": {"notes": ["With 2% less and more volume (steps of 0.02 in ln V), and the shape and atoms relaxed, in the same magnetic order, the pressure changes by +5.42 and −4.38 GPa, which is a bulk modulus of 245 GPa.", "The integral of the spin density's size, which is 0.31 μB per atom, changes by −63.20% when squeezed and by +59.32% when stretched, so d ln m/d ln V is 30.63.", "The remaining notes are on the crystal's structure and ground state.", "The magnetic order is undecided, since the lowest states are too close to rank with confidence. DFT often gives a metal weak moments that the real one lacks, so this one's may not be real.", "In its magnetic order, a distortion strains the crystal by up to 0.5%, which is averaged out in the structure that is given."]}, "run_times": {"this_property": ["r²SCAN relaxation in a fixed cell, 9 runs (6 atoms, 1,152 k-points, spin-polarised): from 23 s (1 step) to 69 s (3 steps) on 16 vCPUs (Intel Xeon), summing to 7.5 min."]}}